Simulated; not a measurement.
{"material": "amorphous SiO₂/largely crystalline HfO₂ with an oxide layer of 50% Bi and 50% Rb", "family": "dipole layers between amorphous silica and largely crystalline hafnia", "design": {"dopant": "Rb", "codopant": "Bi", "share": 50}, "added_cations_1e14_per_cm2": {"Bi": 3.63, "Rb": 3.63}, "method": "Learned potentials made this structure. NEP89 quenched the two films, and PET-MAD relaxed them, and then, with every mass set to 25 u, melted the middle of the stack at 5000 K, held it at 3200 K for 4.5 ps, cooled it to 1400 K in 9 ps and then to 100 K, and relaxed it. r²SCAN at 500 eV (PAW, Γ point, dipole correction) then relaxed it for up to 12 steps, towards 0.12 eV/Å. Atoms tagged 0 stayed where the potentials put them, and those tagged 2 moved as one body. The undoped stacks' and crystalline oxides' values were calculated beforehand in the DFT code, with the same PAW files. A threshold shift is the vacuum step of a blank, which is the same stack with a layer of HfO₂, less this stack's.", "check_against_measurements": "This method missed its check: for six elements, differences between mean shifts were 0.32 V off, where 0.25 was allowed and predicting no change gives 0.44. That supports a large change's direction, and not its size. The other quantities are unchecked. No measured shift was compared for Bi. No measured shift was compared for Rb.", "limits": "There is no silicon channel, gate metal or fixed charge, and the layer was put at the interface by hand. The potentials have no explicit long-range electrostatics. PET-MAD's energies favour large dipoles more than r²SCAN's do, so it probably exaggerates differences between layers. The slab's free faces can set its gap. The melt's height is fixed by an assumed volume for each oxide, which the added thickness mostly repeats.", "note": "This is one small glass. Its step scatters from glass to glass by 0.6 to 1.2 V, depending on the layer, so only the mean of many is a prediction. A state's shares are as the DFT code divides it among the atoms, and another division would give other shares.", "zero_of_the_shifts": "The blank only adds HfO₂ to HfO₂, which should shift nothing, yet its vacuum step lies 0.26 ± 0.05 V from that of the stack with no layer, for an unknown cause. So the zero of these shifts is unsure by about that much, and those from the blank were mostly more negative than the measured ones.", "threshold_shift_of_all_cells_V": {"mean": -1.422, "standard_error": 0.084, "cells": 125, "mean_from_the_stack_with_no_layer": -1.171}, "r2SCAN": {"vacuum_step_hafnia_less_silica_eV": 1.021, "slab_gap_eV": 2.613, "highest_filled_state_shares": {"O": 0.91, "Si": 0.0, "Hf": 0.06, "Bi": 0.01, "Rb": 0.02}, "lowest_empty_state_shares": {"O": 0.64, "Si": 0.29, "Hf": 0.0, "Bi": 0.03, "Rb": 0.04}, "threshold_shift_V": -2.444, "largest_force_left_eV_per_angstrom": 0.06, "dopants": {"Bi": {"effective_coordination_number": 3.45, "oxygen_bond_angstrom": 2.159, "share_of_its_oxygens_on_Si": 0.0, "share_of_its_oxygens_on_Hf": 0.92}, "Rb": {"effective_coordination_number": 4.35, "oxygen_bond_angstrom": 2.823, "share_of_its_oxygens_on_Si": 0.4, "share_of_its_oxygens_on_Hf": 0.53}}, "Si_O_Si_bridges": 47, "oxygens_on_one_Si": 2, "O_O_bonds": 0}, "structure_from_the_learned_potentials": {"cell_angstrom": [10.5, 10.5, 30.0], "elements": "O O Si O O O O O O Si Si O Si Si Si O O O Si O O O Si O O O Si Si O O Si O O O Si O Si O O Si O O O O O Si O Si O Si Si O O Si Si Si O O O O O Si O O O O Si Si O O O O Hf Hf O Hf O O Hf O Hf O O Hf Hf O Hf O Hf O O O O O O Hf O O O O O Hf O Hf O O Hf Hf O O Hf O O O O O O O O O Hf O O O O Hf O O Hf Hf Hf O O Hf O Hf Hf O O O O O Hf O Bi Bi O Rb O Bi O O O O Rb Bi O O Rb Rb", "tags": "1000010001111101010001000001111010010001110111011001110010010001001010101112121211112221212222111111221111212121222121221211221211112222222211221111111111111111", "positions_angstrom": [[6.115, 6.384, 11.006], [2.27, 1.735, 8.634], [4.449, 5.534, 6.436], [8.019, 7.15, 5.444], [8.524, 3.012, 6.668], [1.798, 4.853, 10.818], [5.318, 6.712, 5.696], [0.569, 9.319, 8.884], [6.514, 10.289, 7.934], [2.905, 0.801, 9.844], [2.375, 7.674, 12.218], [5.654, 8.594, 9.866], [10.359, 2.578, 12.685], [1.848, 0.198, 12.776], [6.81, 8.898, 8.752], [0.952, 3.741, 13.2], [5.598, 1.404, 6.071], [8.321, 9.06, 9.409], [6.651, 0.181, 6.336], [6.735, 7.722, 7.642], [9.37, 0.597, 8.087], [2.824, 0.712, 13.902], [8.494, 4.187, 7.781], [1.124, 5.967, 8.559], [9.398, 8.479, 7.135], [2.342, 7.92, 7.413], [1.857, 1.486, 7.046], [9.142, 3.746, 10.353], [5.887, 2.446, 12.414], [3.98, 7.955, 11.928], [7.378, 3.124, 12.347], [7.057, 4.287, 8.481], [8.056, 7.206, 12.62], [2.818, 5.676, 6.342], [5.484, 4.293, 8.826], [4.1, 1.636, 10.591], [4.62, 2.615, 6.569], [8.17, 0.663, 5.899], [8.886, 5.684, 7.365], [4.871, 7.367, 10.643], [1.701, 8.992, 12.951], [8.73, 5.283, 10.766], [1.88, 10.378, 6.814], [3.624, 6.588, 9.872], [10.332, 2.948, 11.12], [2.019, 6.201, 9.936], [4.791, 5.529, 8.032], [2.137, 4.609, 12.398], [4.567, 5.598, 18.788], [1.972, 9.331, 8.048], [1.638, 6.504, 7.093], [7.829, 2.871, 10.805], [0.382, 1.054, 13.017], [7.56, 5.996, 11.781], [9.27, 1.555, 6.764], [6.573, 7.714, 6.022], [1.484, 7.449, 10.861], [0.367, 1.914, 6.487], [4.869, 4.063, 5.836], [8.756, 2.615, 13.208], [4.868, 2.918, 8.17], [9.285, 6.987, 6.482], [3.149, 9.836, 9.04], [5.135, 4.061, 10.39], [9.59, 3.572, 8.809], [6.321, 9.27, 5.549], [4.62, 2.929, 11.444], [9.541, 9.507, 8.391], [2.006, 0.407, 11.157], [3.066, 2.214, 6.249], [3.482, 3.668, 12.384], [0.346, 6.641, 6.091], [4.942, 4.339, 20.422], [8.426, 4.56, 20.385], [10.194, 0.52, 20.91], [3.171, 0.75, 23.019], [8.439, 0.597, 18.945], [8.421, 9.842, 22.54], [4.934, 9.632, 20.361], [6.67, 7.437, 24.554], [10.254, 1.83, 19.075], [6.645, 0.493, 20.894], [10.024, 7.529, 17.134], [6.654, 1.779, 19.015], [10.17, 5.998, 23.03], [3.167, 4.624, 24.504], [8.424, 3.333, 24.127], [6.888, 8.63, 19.962], [4.922, 8.585, 24.124], [10.229, 5.731, 20.908], [1.422, 7.114, 22.738], [4.919, 1.868, 22.733], [4.921, 7.116, 22.736], [3.169, 9.874, 24.487], [1.633, 8.269, 18.854], [8.436, 9.821, 20.483], [8.575, 5.934, 18.932], [1.339, 0.493, 18.973], [8.417, 3.232, 18.675], [9.981, 8.557, 20.165], [10.169, 7.436, 24.553], [3.171, 5.997, 23.03], [3.184, 0.471, 20.787], [1.424, 4.339, 20.396], [1.486, 2.995, 18.789], [10.116, 1.922, 16.977], [6.67, 6.0, 23.027], [3.126, 1.709, 19.074], [10.175, 2.183, 24.547], [3.231, 3.205, 20.584], [8.421, 8.588, 24.125], [6.728, 7.962, 16.389], [8.426, 4.592, 22.547], [1.425, 1.868, 22.728], [1.416, 9.84, 22.54], [6.658, 3.202, 20.462], [6.673, 9.88, 24.496], [3.182, 8.485, 20.865], [4.926, 9.841, 22.541], [10.176, 4.626, 24.504], [1.396, 9.614, 20.4], [3.171, 2.18, 24.554], [6.609, 5.698, 20.863], [10.136, 3.252, 20.529], [4.916, 4.59, 22.548], [4.92, 3.333, 24.128], [3.117, 3.769, 15.867], [6.671, 4.627, 24.498], [3.144, 7.078, 19.428], [4.509, 4.539, 16.992], [10.364, 6.978, 18.885], [3.184, 5.725, 20.954], [8.419, 7.117, 22.736], [10.173, 0.749, 23.02], [6.671, 2.186, 24.55], [1.421, 8.584, 24.125], [6.671, 0.751, 23.022], [3.173, 7.434, 24.556], [10.17, 9.878, 24.495], [8.422, 1.868, 22.734], [6.343, 4.768, 16.214], [1.539, 5.725, 18.896], [1.424, 3.332, 24.126], [1.421, 4.588, 22.545], [6.005, 6.576, 15.058], [6.562, 7.074, 18.495], [4.863, 3.097, 18.539], [5.094, 10.387, 16.044], [4.992, 0.55, 18.916], [1.863, 2.116, 15.729], [7.171, 4.679, 12.728], [4.226, 6.394, 16.163], [6.957, 1.807, 16.94], [3.061, 1.212, 17.074], [1.868, 7.876, 15.933], [8.412, 3.228, 16.564], [2.29, 6.177, 12.999], [4.644, 8.293, 18.792], [9.063, 9.48, 12.045], [8.873, 9.788, 16.437]]}, "structure_after_r2SCAN": {"cell_angstrom": [10.5, 10.5, 30.0], "elements": "O O Si O O O O O O Si Si O Si Si Si O O O Si O O O Si O O O Si Si O O Si O O O Si O Si O O Si O O O O O Si O Si O Si Si O O Si Si Si O O O O O Si O O O O Si Si O O O O Hf Hf O Hf O O Hf O Hf O O Hf Hf O Hf O Hf O O O O O O Hf O O O O O Hf O Hf O O Hf Hf O O Hf O O O O O O O O O Hf O O O O Hf O O Hf Hf Hf O O Hf O Hf Hf O O O O O Hf O Bi Bi O Rb O Bi O O O O Rb Bi O O Rb Rb", "tags": "1000010001111101010001000001111010010001110111011001110010010001001010101112121211112221212222111111221111212121222121221211221211112222222211221111111111111111", "positions_angstrom": [[6.142, 6.351, 10.918], [2.27, 1.735, 8.634], [4.449, 5.534, 6.436], [8.019, 7.15, 5.444], [8.524, 3.012, 6.668], [1.807, 4.839, 10.796], [5.318, 6.712, 5.696], [0.569, 9.319, 8.884], [6.514, 10.289, 7.934], [2.906, 0.799, 9.842], [2.428, 7.664, 12.226], [5.65, 8.585, 9.842], [10.399, 2.553, 12.684], [1.938, 0.22, 12.736], [6.81, 8.898, 8.752], [0.946, 3.767, 13.158], [5.598, 1.404, 6.071], [8.323, 9.056, 9.396], [6.651, 0.181, 6.336], [6.735, 7.722, 7.642], [9.37, 0.597, 8.087], [3.033, 0.735, 13.716], [8.494, 4.187, 7.781], [1.124, 5.967, 8.559], [9.398, 8.479, 7.135], [2.342, 7.92, 7.413], [1.857, 1.486, 7.046], [9.172, 3.699, 10.361], [5.903, 2.412, 12.402], [4.027, 7.937, 11.904], [7.397, 3.086, 12.333], [7.057, 4.287, 8.481], [8.073, 7.162, 12.546], [2.818, 5.676, 6.342], [5.484, 4.293, 8.826], [4.113, 1.609, 10.578], [4.62, 2.615, 6.569], [8.17, 0.663, 5.899], [8.886, 5.684, 7.365], [4.889, 7.344, 10.62], [1.787, 9.011, 12.921], [8.759, 5.244, 10.736], [1.88, 10.378, 6.814], [3.628, 6.584, 9.845], [10.358, 2.882, 11.103], [2.027, 6.196, 9.944], [4.791, 5.529, 8.032], [2.157, 4.606, 12.382], [5.164, 5.956, 18.589], [1.972, 9.331, 8.048], [1.638, 6.504, 7.093], [7.849, 2.832, 10.786], [0.463, 1.052, 13.037], [7.569, 5.945, 11.724], [9.27, 1.555, 6.764], [6.573, 7.714, 6.022], [1.508, 7.449, 10.869], [0.367, 1.914, 6.487], [4.869, 4.063, 5.836], [8.79, 2.604, 13.183], [4.868, 2.918, 8.17], [9.285, 6.987, 6.482], [3.149, 9.836, 9.04], [5.14, 4.031, 10.382], [9.59, 3.572, 8.809], [6.321, 9.27, 5.549], [4.631, 2.898, 11.448], [9.541, 9.507, 8.391], [1.957, 0.408, 11.1], [3.066, 2.214, 6.249], [3.482, 3.642, 12.355], [0.346, 6.641, 6.091], [5.508, 4.691, 20.205], [9.023, 4.953, 20.141], [10.765, 0.886, 20.664], [3.754, 1.12, 22.777], [9.015, 0.956, 18.697], [9.003, 10.212, 22.298], [5.512, 9.994, 20.134], [7.252, 7.807, 24.311], [10.819, 2.189, 18.874], [7.228, 0.872, 20.638], [10.667, 7.991, 16.845], [7.223, 2.14, 18.809], [10.753, 6.368, 22.788], [3.749, 4.994, 24.262], [9.007, 3.703, 23.884], [7.463, 8.992, 19.766], [5.505, 8.955, 23.882], [10.809, 6.106, 20.647], [2.005, 7.484, 22.496], [5.502, 2.239, 22.491], [5.504, 7.486, 22.493], [3.751, 10.244, 24.245], [2.227, 8.638, 18.638], [9.02, 10.184, 20.252], [9.202, 6.26, 18.615], [1.896, 0.848, 18.735], [8.971, 3.583, 18.465], [10.546, 8.923, 19.881], [10.752, 7.806, 24.311], [3.754, 6.367, 22.788], [3.756, 0.828, 20.537], [1.997, 4.718, 20.156], [2.053, 3.351, 18.546], [10.671, 2.34, 16.738], [7.252, 6.37, 22.785], [3.701, 2.067, 18.854], [10.757, 2.554, 24.304], [3.798, 3.564, 20.346], [9.004, 8.958, 23.883], [7.236, 8.317, 16.145], [9.008, 4.962, 22.305], [2.007, 2.238, 22.486], [1.999, 10.21, 22.298], [7.219, 3.57, 20.237], [7.256, 10.25, 24.254], [3.768, 8.842, 20.64], [5.509, 10.211, 22.299], [10.758, 4.996, 24.262], [1.972, 9.975, 20.172], [3.753, 2.55, 24.311], [7.206, 6.087, 20.579], [10.71, 3.616, 20.298], [5.499, 4.96, 22.305], [5.503, 3.703, 23.886], [3.561, 4.11, 15.69], [7.254, 4.997, 24.256], [3.731, 7.442, 19.197], [4.957, 4.913, 16.797], [10.962, 7.361, 18.58], [3.753, 6.086, 20.712], [9.002, 7.487, 22.494], [10.755, 1.119, 22.778], [7.253, 2.557, 24.307], [2.004, 8.954, 23.882], [7.253, 1.121, 22.779], [3.756, 7.804, 24.314], [10.753, 10.248, 24.253], [9.005, 2.238, 22.491], [6.747, 5.115, 15.945], [2.13, 6.083, 18.634], [2.006, 3.703, 23.884], [2.004, 4.959, 22.303], [6.345, 6.981, 14.888], [7.136, 7.415, 18.324], [5.404, 3.448, 18.298], [5.696, 10.794, 15.859], [5.569, 0.905, 18.675], [2.302, 2.458, 15.621], [7.165, 4.645, 12.661], [4.59, 6.788, 16.064], [7.527, 2.185, 16.701], [3.591, 1.516, 16.849], [2.572, 8.846, 15.949], [8.933, 3.649, 16.371], [2.34, 6.161, 12.958], [5.235, 8.654, 18.565], [9.538, 9.136, 11.966], [9.363, 10.192, 16.181]]}, "run_times": ["melt and quench of 2 cells with the learned potential PET-MAD, 64 runs (160 atoms): 1,852 to 6,949 s each on 4 vCPUs (AMD EPYC, Intel Xeon).", "r²SCAN relaxation, 125 runs (160 atoms): 99 to 931 s each on 16 vCPUs (AMD EPYC, Intel Xeon).", "HSE06 single point, 3 runs (160 atoms): 389 to 431 s each on 16 vCPUs (AMD EPYC)."]}